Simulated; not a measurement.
{"formula": "GaO(OH)", "space_group": "Pmn2_1", "property": "Pockels effect", "method": {"name": "r²SCAN perturbation theory for χ⁽²⁾, the Raman tensors, the Born charges and the vibrations at Γ, in a clamped cell at 0 K and at low optical frequency", "program": "The DFT code, with our own scripts for combining those by Veithen, Gonze and Ghosez's formula", "known_error": "The error of these figures isn't known, since our tests against measurement counted no such run."}, "notes": ["The groups that contain hydrogen are held in one orientation here. In a real crystal such groups often turn or are disordered, which can average their share of the effect away.", "The remaining notes are on the crystal's structure and ground state.", "A real form can lie above another if it is made at high pressure or temperature. DFT can also misrank two forms, as r²SCAN puts rutile above anatase, and hcp Co above bcc.", "The gap in r²SCAN is typically 20 to 30% too narrow, by our tests."], "caution": "Some of these results are doubtful; see the notes after them.", "structure": {"cell": {"a": 2.958, "b": 4.346, "c": 4.905}, "sites": [["Ga", "2a", 0, 0.2216, 0], ["O", "2a", 0, 0.0068, 0.3473], ["O", "2a", 0, 0.4983, 0.642], ["H", "2a", 0, 0.3117, 0.5184]], "relaxed_in": "r²SCAN", "starting_structure": "a calculated one from the Materials Project"}, "values": {"largest_r_pm_per_V": null, "largest_n3r_pm_per_V": null, "largest_n3r_over_the_permittivity_along_the_field_pm_per_V": null}, "ground_state": {"method": "r²SCAN", "program": "dft", "energy_above_hull_meV_per_atom": 14, "magnetic_order": "none"}, "notes_on_the_results": {"notes": ["This run failed a check, so its figures are only in these notes, as calculated, and aren't given as values. Most of the result comes from the ions, and a proton lies in a short hydrogen bond. Harmonic vibrations describe such a bond poorly, since they leave out the proton's zero-point motion and tunnelling.", "The electrons' response keeps r²SCAN's own gap, which is about 4.1 eV on its k-mesh, though a mesh can miss the band edges. The cell is clamped, as above its acoustic resonances, so the part that a piezoelectric strain adds is left out.", "r in pm/V, with its electrons' and its ions' parts in brackets, and x, y and z along a, b and c: r₂₃ = +2.86 (+0.27, +2.59), r₃₃ = +2.29 (+0.06, +2.23), r₄₂ = +1.67 (+0.27, +1.40), r₅₁ = −0.73 (−0.26, −0.47), r₁₃ = +0.15 (−0.26, +0.41), and symmetry gives the rest.", "The largest coefficient for any polarisation of the light and direction of the field is 3.10 pm/V, for light polarised at θ = 53° from z and φ = 90° from x, and a field at θ = 31° from z and φ = 90° from x. The clamped permittivity along that field is 12.7.", "Of that coefficient, taken as positive, the electrons give +0.30 pm/V and the ions +2.80. The ions' largest parts come from the vibrations at 300 cm⁻¹ (+1.53 pm/V, with its kinetic energy 71% on O and 27% on Ga), 326 cm⁻¹ (+0.38 pm/V, with 56% on O and 44% on Ga) and 215 cm⁻¹ (+0.37 pm/V, with 84% on Ga and 13% on O).", "The electrons' refractive index n at low frequency is 1.905 for light polarised along a, 1.918 along b and 1.904 along c. A field E changes the refractive index n by −n³rE/2.", "The product n³r reaches 21.7 pm/V, for about the same light and field as r.", "The ratio of n³r to the clamped permittivity along the field reaches 1.73 pm/V, for about the same light and field as r.", "A proton lies in a short hydrogen bond, which harmonic vibrations describe poorly, so the ions' part is rough.", "The remaining notes are on the crystal's structure and ground state.", "The crystal lies 14 meV per atom above another structure of this formula, a measured one (COD 2106422) in space group Pnma."]}, "run_times": {"this_property": ["r²SCAN DFPT Raman tensors and χ⁽²⁾ with their ground state (8 atoms, 96 k-points, 270-point k-mesh for the density and further k-points of its own for the field's response): 24 s on 16 vCPUs (AMD EPYC).", "r²SCAN DFPT Γ-point phonons, permittivity and Born charges with their ground state (8 atoms, 144 k-points, further k-points of its own for the field's response): 35 s on 4 vCPUs (Intel Xeon Platinum 8488C).", "Together these used 8.7 vCPU-minutes."]}}